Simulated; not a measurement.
{"formula": "Mg2Co5B4", "space_group": "Fmmm", "property": "magnetic ordering temperature, exchange couplings and magnons", "method": {"name": "r²SCAN linear response, with a classical Monte Carlo", "program": "The DFT code and UppASD 6.0.2"}, "notes": ["The spins are turned slightly, with all the electrons free to relax, and the energy is mapped on E = −Σ J e·e over pairs of unit vectors, so a positive J favours parallel spins.", "The model leaves out anisotropy, which can hold a collinear order against a small gain.", "The Curie–Weiss temperature is much rougher than an ordering temperature, and can have the wrong sign where couplings compete.", "A coupling's neighbours are the number of such pairs that an atom of its first site has, on average.", "An element's sites are numbered as they come in the structure.", "The remaining notes are on the crystal's structure and ground state.", "r²SCAN puts the magnetic metals Cr, Fe and Co too low in energy beside many of their compounds, so one that has been made can seem unstable, most of all where that element is among its competing phases.", "r²SCAN can give a metal moments that are too large, or that the real one lacks, and can choose the wrong order."], "caution": "Some of these results are doubtful; see the notes after them.", "structure": {"cell": {"a": 4.847, "b": 8.772, "c": 10.521}, "sites": [["Mg", "8i", 0, 0, 0.3609], ["Co", "4a", 0, 0, 0], ["Co", "8e", 0.25, 0.25, 0], ["Co", "8f", 0.25, 0.25, 0.25], ["B", "16m", 0, 0.146, 0.1371]], "relaxed_in": "r²SCAN", "starting_structure": "a calculated one from the Alexandria database"}, "values": {"curie_temperature_K": null, "mean_field_temperature_K": null, "curie_weiss_temperature_K": 140, "model_keeps_the_order": false, "magnon_bandwidth_meV": null, "mean_spins_with_what_they_induce_μB": {"Co2": 0.42}, "chief_couplings": [{"pair": "Co2–Co2", "distance_Å": 2.42, "neighbours": 2, "J_meV": 16.0}, {"pair": "Co2–Co2", "distance_Å": 4.39, "neighbours": 2, "J_meV": 0.8}, {"pair": "Co2–Co2", "distance_Å": 4.85, "neighbours": 2, "J_meV": 0.6}, {"pair": "Co2–Co2", "distance_Å": 5.01, "neighbours": 2, "J_meV": -1.1}, {"pair": "Co2–Co2", "distance_Å": 5.01, "neighbours": 2, "J_meV": 0.1}, {"pair": "Co2–Co2", "distance_Å": 5.26, "neighbours": 2, "J_meV": -1.7}, {"pair": "Co2–Co2", "distance_Å": 7.27, "neighbours": 2, "J_meV": -0.6}, {"pair": "Co2–Co2", "distance_Å": 7.27, "neighbours": 8, "J_meV": 0.1}]}, "ground_state": {"method": "r²SCAN", "program": "dft", "energy_above_hull_meV_per_atom": 33, "magnetic_order": "ferromagnetic", "kind_of_order_is_decided_in_this_method": false}, "notes_on_the_results": {"notes": ["In this calculation it is a metal. The moment on Co1 (0.22 μB) counts as induced, and not as a spin. Induced moments are by Hirshfeld's partitioning.", "All of one atom's couplings add up to: Co2 +36.3 meV. The model fades them out between 12 and 24 Å, and each sum is of the faded ones, though the chief couplings are given whole.", "Cooled in UppASD, the model ends in a spiral with a period of about 32 Å, 0.53 meV per spin below this order. That gain is 2.9% of the cooled state's energy. In that state the Co2–Co2 pairs at 5.26 Å that are parallel in this order have a mean cosine of +0.50, and the Co2–Co2 pairs at 7.27 Å that are parallel in this order have a mean cosine of +0.60.", "In a classical Monte Carlo (UppASD) the cooled state orders at 69 K, against 145 K in mean field. Since that state isn't the collinear order that was calculated, neither of its temperatures is given as a value. Moments this small change their size as they turn, which the model leaves out, so the temperatures may be wrong by a factor of two or more.", "The response is on a k-mesh of 1,000 points, with a smearing of 0.1 eV.", "A metal's distant couplings converge slowly. In our test on 142 metals of up to 16 atoms, by the force theorem, a k-mesh 1.5 times as fine, with the couplings faded out by 36 Å, changed the mean-field temperature by a median 1%. It changed those stiffnesses and magnon speeds that we would give as values by a median 3%, and one in ten by over 14%, and it reversed the order's stability against small turns in 9 of the metals.", "The remaining notes are on the crystal's structure and ground state.", "The magnetic order is undecided, since the lowest states are too close to rank with confidence."]}, "run_times": {"this_property": ["r²SCAN single point (11 atoms, 160 k-points, spin-polarised, light settings): 7 s on 4 vCPUs (AMD EPYC).", "r²SCAN single point with exchange couplings (11 atoms, 10×10×10 k-mesh, spin-polarised): 9.3 min on 8 vCPUs (Intel Xeon).", "UppASD, classical Heisenberg Monte Carlo temperature scan with the model's ground state (2 spins and 1,048 couplings per cell, supercells of some thousands of spins): 6.2 min on 2 vCPUs (Intel Xeon).", "Together these used 88 vCPU-minutes."]}}